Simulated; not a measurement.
{"formula": "C14H26N2O8", "space_group": "C2", "property": "band gap under pressure", "method": {"name": "r²SCAN+rVV10, from cells of slightly less and more volume with the shape and atoms relaxed, at 0 K", "program": "dft", "known_error": "In our tests of r²SCAN on nine mostly stiff crystals without moments, the gap's dE/d ln V was on average 1.0 eV from the measured one and its dE/dP 7 meV per GPa, though a soft crystal's error per GPa can be many times that."}, "notes": ["Its molecules, chains or layers are only weakly bound to one another, so the modulus, and any slope per GPa, is rough.", "The remaining notes are on the crystal's structure and ground state.", "In a crystal of molecules, the gap in r²SCAN+rVV10 was typically 35 to 45% narrower than by G₀W₀ in our tests."], "caution": "Some of these results are doubtful; see the notes after them.", "structure": {"cell": {"a": 22.332, "b": 7.022, "c": 5.219, "beta": 90.4}, "sites": [["C", "4c", 0.0086, 0, 0.1227], ["C", "4c", 0.0726, 0.4644, 0.8535], ["C", "4c", 0.072, 0.0198, 0.2002], ["C", "4c", 0.1373, 0.531, 0.8275], ["C", "4c", 0.1454, 0.6452, 0.5823], ["C", "4c", 0.1818, 0.3641, 0.8514], ["C", "4c", 0.2425, 0.432, 0.9514], ["H", "4c", 0.0238, 1.0084, 0.7236], ["H", "4c", 0.0424, 0.5864, 0.8367], ["H", "4c", 0.0647, 0.3979, 1.0397], ["H", "4c", 0.0603, 0.3624, 0.7038], ["H", "4c", 0.1183, 0.7741, 0.5919], ["H", "4c", 0.1475, 0.624, 0.99], ["H", "4c", 0.1309, 0.5637, 0.4142], ["H", "4c", 0.1554, 0.9667, 0.1099], ["H", "4c", 0.1493, 0.2073, 0.5334], ["H", "4c", 0.1648, 0.2626, 0.9914], ["H", "4c", 0.1916, 0.6894, 0.5535], ["H", "4c", 0.2109, 0.3365, 0.4692], ["H", "4c", 0.2148, 0.1361, 0.6494], ["O", "4c", 0.0844, 0.0958, 0.4068], ["O", "4c", 0.1114, 0.9576, 0.0369], ["O", "4c", 0.2166, 0.9607, 0.2103], ["O", "4c", 0.2464, 0.4579, 0.1886], ["N", "4c", 0.1894, 0.2569, 0.608]], "relaxed_in": "r²SCAN+rVV10", "starting_structure": "a measured one from the Crystallography Open Database"}, "values": {"gap_slope_with_pressure_meV_per_GPa": -17.7, "gap_slope_with_log_volume_eV": 0.35, "least_direct_gap_slope_with_log_volume_eV": 0.55, "hydrostatic_bulk_modulus_GPa": 19.6}, "ground_state": {"method": "r²SCAN+rVV10", "program": "dft", "energy_above_hull_meV_per_atom": 109, "band_gap_eV": 3.31, "magnetic_order": "none"}, "notes_on_the_results": {"notes": ["With 2% less and more volume (steps of 0.02 in ln V), and the shape and atoms relaxed, the pressure changes by +0.42 and −0.36 GPa, which is a bulk modulus of 19.6 GPa. Each 1% of volume changes a by 0.17%, b by 0.54% and c by 0.29%, and the angles too.", "The r²SCAN+rVV10 gap changes by −6 meV when squeezed and by +8 meV when stretched, so dE/d ln V is 0.35 eV and dE/dP is −17.7 meV per GPa.", "The least direct gap changes by −10 meV when squeezed and by +12 meV when stretched, so its dE/d ln V is 0.55 eV and its dE/dP is −28.0 meV per GPa.", "A slope of under 1 eV in the volume is within the method's error, so even its sign is unsure.", "The remaining notes are on the crystal's structure and ground state.", "Its volume ends 6% smaller than in the measured structure from which it began. The calculation leaves out thermal and zero-point expansion."]}, "run_times": {"this_property": ["r²SCAN+rVV10 relaxation in a fixed cell, 7 runs (50 atoms, 96 k-points): from 30 s (1 step) to 2.3 min (9 steps) on 16 vCPUs (Intel Xeon), summing to 8.6 min.", "r²SCAN+rVV10 single point with band energies, 3 runs (50 atoms, 25 k-points, bands at 27 k-points): 16 to 26 s each on 16 vCPUs (Intel Xeon), summing to 68 s.", "Together these used 2.6 vCPU-hours."]}}